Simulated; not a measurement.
{"formula": "Bi4Si3O12", "space_group": "I-43d", "property": "the electronic and static permittivities, Born charges and optical vibrations at Γ", "method": {"name": "the dielectric response, starting from the crystal as relaxed in PBE+D3", "program": "our DFT code", "run_in": "PBE+D3", "as_run": ["Our DFT code calculated the response to a field and the vibrations at Γ by perturbation theory in PBE+D3, for the relaxed crystal."], "by_quantity": ["birefringence: PBE+D3, of the electrons alone, at long wavelengths; in size", "refractive index: PBE+D3, of the electrons alone, at long wavelengths"], "in_general": "Perturbation theory gives the electronic permittivity and, except in most magnets, the Born charges. Where it can't take the ground state's functional, another stands in. Harmonic vibrations give the ions' part. Against measurements, r²SCAN's electronic permittivity was typically 5% off (HSE06's 2%), at worst 31% high or 66% low, and the top frequency 3%. Across 120 crystals, r²SCAN's static permittivity was typically 4% off below 20, and 21% above. Our DFT code gives the electrons' response and force constants. A repeat uses VASP. Our own scripts take slopes where runs give only forces or Berry phases, impose symmetry and sum rules, find the modes, and apply Gonze and Lee's formulas."}, "notes": ["Our DFT code calculated the response to a field and the vibrations at Γ by perturbation theory in PBE+D3, for the relaxed crystal."], "values": {"electronic_permittivity": 4.29, "static_permittivity": 16.8, "refractive_index": 2.071, "birefringence": 0, "lowest_optical_vibration_at_Γ_in_cm⁻¹": 50, "highest_vibration_at_Γ_without_the_longitudinal_shift_in_cm⁻¹": 950, "highest_vibration_at_Γ_with_the_longitudinal_shift_in_cm⁻¹": 958}, "structure": {"cell": {"a": 10.32}, "sites": [["Bi", "16c", 0.0818, 0.0818, 0.0818], ["Si", "12a", 0.375, 0, 0.25], ["O", "48e", 0.0387, 0.1194, 0.69]], "relaxed_in": "PBE+D3", "starting_structure": "a measured one from the Crystallography Open Database"}, "notes_on_the_results": {"notes": ["Electronic permittivity ε∞, with the ions held: 4.29. Well below the gap and above the vibrations, the mean gives a refractive index of 2.071.", "Born charges in e, as means over directions: Bi +4.31 (principal values +3.60, +4.67 and +4.67), Si +3.63 (principal values +3.12, +3.88 and +3.88), O −2.34 (principal values −3.46, −2.42 and −1.15).", "Static permittivity, with the ions free and the cell held: 16.8. Of the 12.5 that the ions add to the mean, 7.72 comes from the vibration at 167 cm⁻¹ (kinetic energy 65% O, 21% Bi and 15% Si), 1.22 from that at 199 cm⁻¹ (87% O and 11% Si) and 1.01 from that at 64 cm⁻¹ (91% Bi). The polar vibrations' mean frequency, weighted by what each adds and taken over inverse squares, is 147 cm⁻¹.", "Optical vibrations at Γ, without the longitudinal shift, run from 50 to 950 cm⁻¹, and number 111. The lowest one's kinetic energy is 83% Bi and 16% O, and the highest one's 61% O and 39% Si. With the field that a long polar wave brings, the highest frequency in any direction is 958 cm⁻¹."]}, "run_times": {"this_calculation": ["Our DFT code, PBE+D3 DFPT Γ-point phonons, permittivity and Born charges with their ground state (38 atoms, 3×3×3 k-mesh): 9.9 min on 16 vCPUs (Intel Xeon)."]}}